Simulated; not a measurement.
{"formula": "Ag2HgSnTe2S2", "space_group": "Fmm2", "property": "plasma frequency and Fermi velocity", "method": {"name": "r²SCAN+rVV10", "program": "The DFT code and BoltzTraP2 26.3.1", "known_error": "In our tests on 28 metals, its plasma frequencies missed the measured ones by 13% in the median and were mostly too high, most of all in the magnets Fe and FeSn, at 1.7 and 2.6 times the measured."}, "notes": ["The remaining notes are on the crystal's structure and ground state.", "r²SCAN+rVV10 puts Cu's and Ag's filled d levels too high, so such a compound's gap is typically 0.6 to 1.1 eV too narrow, and can close."], "caution": "Some of these results are doubtful; see the notes after them.", "structure": {"cell": {"a": 8.416, "b": 8.862, "c": 12.253}, "sites": [["Ag", "8b", 0.25, 0.25, 0], ["Hg", "4a", 0, 0, 0.2178], ["Sn", "4a", 0, 0, 0.7135], ["Te", "8c", 0, 0.2448, 0.8508], ["S", "8d", 0.2366, 0, 0.5963]], "relaxed_in": "r²SCAN+rVV10", "starting_structure": "a calculated one from the Open Quantum Materials Database"}, "values": {"plasma_frequency_eV": null, "rms_fermi_velocity_1e5_m_per_s": null, "resistivity_times_mean_free_path_1e-16_ohm_m2": null}, "ground_state": {"method": "r²SCAN+rVV10", "program": "dft", "energy_above_hull_meV_per_atom": 80, "magnetic_order": "none"}, "notes_on_the_results": {"notes": ["BoltzTraP2 interpolated the bands from 2902 irreducible k-points. The sums over the Fermi surface are at 300 K, without spin–orbit coupling. The plasma frequency is Drude's, unscreened. All electrons are taken to have one mean free path λ, which isn't calculated. Correlations that make electrons heavier are left out. The figures below failed a check, so they are only a guide, and aren't given as values.", "The plasma frequency is 0.39 eV along a, 0.25 along b and 0.24 along c, with a root mean square of 0.30. The root-mean-square velocity is 3.17 × 10⁵ m/s.", "The resistivity times λ is 1200 × 10⁻¹⁶ Ω m² along a, 3800 along b and 4200 along c, with a harmonic mean of 2200. A product of over 999 isn't given as a value, since it is only rough, and the k-mesh's noise can make it far too low.", "With under 0.02 states per eV and atom at the Fermi level the sums are unsure, since the k-meshes may miss or misjudge such small pockets of carriers. The valence and conduction bands overlap by next to nothing, if at all, so the number of carriers depends strongly on the temperature."]}, "run_times": {"this_property": ["r²SCAN+rVV10 single point with band energies, 10 runs (8 atoms, 200 k-points): from 11 s (bands at 71 k-points) to 63 s (bands at 1,451 k-points) on 16 vCPUs (AMD EPYC), summing to 4.8 min.", "BoltzTraP2, band interpolation and Boltzmann transport, 5 runs (8 atoms, 2 bands): from 2 s (71 irreducible k-points) to 56 s (2,902 irreducible k-points) on 4 vCPUs (AMD EPYC), summing to 69 s.", "Together these used 81 vCPU-minutes."]}}